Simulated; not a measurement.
{"film": "amorphous In–Ga–Zn oxide (In:Ga:Zn = 3:1:2)", "defect": "one H in an oxygen vacancy", "method": "Plane-wave PAW DFT in VASP 6.6.1, with the potentials In_d, Ga_d_GW, Zn, O and H, at 450 eV, in a periodic amorphous cell of about 72 metal atoms, made self-consistent at the one k-point (¼, ¼, ¼). Each run begins with a rough one in PBEsol, which in a charged cell gives a BRMIX warning, as it starts from neutral atoms. Every run is a single point at a structure that r²SCAN relaxed in our DFT code, in a cell that a learned potential had quenched. A defect's structure is a minimum from a search about one site. It needn't be the lowest there, nor its charge the stable one. The cell has one defect for about 100 O, and a uniform background cancels any charge. Its O are matched to the perfect film's by the least movement, which also names any vacant site, and a distance from the defect is from the nearest of that site and its H. r²SCAN and LAK are meta-GGAs, and HSE06 is a screened hybrid. A shift is a core electron's binding energy, as XPS sees it, less its element's mean in the perfect cell. An initial-state shift has no hole, and is that of the depth of r²SCAN's 1s level, for the metals too. A shift with the hole comes from the cost in total energy of taking an electron from one atom's O 1s, In 3d, Ga 2p or Zn 2p shell and out of the cell, while the valence electrons relax, without spin, and the atoms and the other core electrons are held. That cost less the 1s level's depth is set against its mean over eight O, or two atoms of that metal, drawn at random from the perfect cell, and the difference is added to the initial-state shift. A defect's cell is aligned with the perfect one on the levels of the half of the atoms that lie furthest from the defect. The atoms described are any hydroxyl's O, the nearest metal to any H on metal and, where electrons are trapped, the nearby metal or pair of metals whose spheres gain most s electrons in r²SCAN. Beside an H, those must also match the metals that hold the electrons in our DFT code. If that leaves no O or no metal, the most changed one is added, which is that within 4 Å whose 1s level the defect moves most, up or down. In, Ga and Zn count as bonded to O within 2.65, 2.35 and 2.5 Å, and to H within 2.45, 2.2 and 2.25, and H to O within 1.3.", "film's_making": "The film is modelled by 7 cubic, periodic and stoichiometric cells of 168 atoms, with no surface and no hydrogen of their own. A learned potential cooled each from a melt, at 10 K/ps from 1,900 to 700 K, at no pressure. 1 more of this film's cells was dropped for beginning to crystallise. r²SCAN relaxed the cells to zero pressure, though a cube keeps a shear stress of about 1 GPa, and aged them: it put a vacancy (neutral, and +2) or a proton at each O, or a hydride beside each metal atom, relaxed, undid that and relaxed again, and kept any form that was over 0.04 eV lower with no O–O or metal–metal bond. A wider search can still find lower ones. A sputtered or ALD film isn't made so, and its structure may differ.", "known_errors": "An initial-state shift can have the wrong sign beside a defect: in our first 450 or so defects, r²SCAN's hole added 0.4 to 1.0 eV at a hydroxyl, and took 0.3 to 1.0 eV from a metal with trapped electrons, 0.2 ± 0.1 from a hydride's metal and 0.1 ± 0.2 from an O beside a vacancy. Beside a charged defect that was alone, with no free carriers, the shifts would be roughly 0.2 eV higher for each positive charge and lower for each negative one, which can be 100% of them, and that isn't added. The few drawn atoms leave the zero of the shifts with a hole unsure by about 0.04 eV, or 8% of a shift of 0.5 eV. In five defects' cells, a cutoff of 600 eV or four k-points moved r²SCAN's shifts by at most 0.01 eV, or 2% of their mean size. Between gases, such shifts were within about 5% of those of PySCF with all electrons, though each metal had only two or three gases. No larger cell was tried, and no second code has repeated a film.", "lab_check": "Against hydroxyls' measured O 1s shifts in eight crystalline hydroxides and oxyhydroxides, r²SCAN's were 14% (0.16 eV) off on average, mostly too small, which passes our bar of 25%. LAK's and HSE06's were 12% off. In amorphous InGaZnO₄, ZnGa₂O₄ and ZnAl₂O₄, seven separations of O 1s from a metal's line, less the same in that metal's own oxide, were 92% (0.23 eV) off in r²SCAN, which misses that bar, though the sources themselves scatter by 0.1 to 0.3 eV. The shifts of metal–metal bonds in GaSe and InSe had the right sign and were 33% too small, but are too few for a test. No shift at a vacancy or a hydride was checked.", "series": "XPS shifts: single H atoms in oxygen vacancies in amorphous In–Ga–Zn oxide (In:Ga:Zn = 3:1:2)", "cell": {"name": "cell 4, site 139", "atoms_with_no_defect": "In36 Ga12 Zn24 O96", "side_Å": 12.93, "film's_density_g/cm³": 6.19}, "charge": "−1", "hydrogen_is": "H on metal", "metals_about_the_vacant_site_in_the_perfect_film": "InGaZn2", "atoms_within_4_Å_of_the_defect_or_described_below,_by_their_numbers_in_this_cell,_xyz_in_Å": "the vacant site: 0.81 0.96 -2.52; H 167: 0.00 0.00 0.00; Ga 42: 2.00 0.91 -3.48; In 32: 1.53 0.33 -0.95; Zn 59: -0.85 1.77 0.30; O 153: -2.01 -1.41 0.41; O 99: 0.97 2.34 0.00; O 158: 1.57 2.51 -4.41; O 118: 1.30 -0.20 -4.88; Ga 47: -1.56 -0.75 2.07; O 105: -1.94 1.31 -1.38; Zn 56: 1.12 3.47 -1.49; O 91: -1.35 1.10 2.13; O 150: 2.58 -0.92 0.64; O 140: 1.23 -1.89 -1.75; Zn 62: -0.34 2.95 -4.27; Zn 64: -2.02 0.35 -3.12; O 102: -1.34 1.26 -4.73; O 104: 0.15 -1.45 2.74; O 81: -0.45 3.82 -2.55; In 6: -0.68 -2.63 -1.55; O 101: 2.84 3.53 -2.24; O 117: 3.83 0.51 -3.82; O 113: 3.52 1.20 -0.60; In 28: 2.09 -0.62 2.62; Zn 61: 2.31 -2.64 -0.24; In 29: -3.50 0.19 -0.44; Zn 60: 0.37 0.97 -6.05; O 165: -1.70 -1.50 -3.09; O 127: 1.60 1.47 2.91; Zn 52: -2.26 3.16 -1.96; O 77: 0.58 -3.78 0.25; Zn 68: 1.93 3.00 1.54", "about_this_form": ["In r²SCAN this form's highest filled level lies over the conduction edge or within 0.3 eV of it, so in a larger cell the band may take its electrons.", "Its H is bonded as at charge +1, and metals nearby trap the two further electrons. Except in Ga-rich films with no In, such forms nearly always lie over their site's form at +1 in HSE06, even with the Fermi level at the conduction edge."], "atoms": [{"line": "O 1s of atom 99", "is": "the most changed O within 4 Å", "neighbours_(and_how_many_O_each_metal_has)": "Zn at 1.87 Å (4 O), Zn at 1.93 Å (4 O), Zn at 1.93 Å (4 O), In at 2.29 Å (4 O)", "from_the_defect_Å": 2.53, "in_the_perfect_film": "Zn at 1.94 Å (4 O), Zn at 1.96 Å (4 O), Zn at 1.98 Å (4 O), In at 2.13 Å (5 O)", "moved_from_there_Å": 0.33, "initial-state_shift_in_r²SCAN_eV": -0.44, "of_which_the_change_from_the_perfect_film_eV": -0.74, "shift_with_the_hole_eV": {"r²SCAN": -0.4, "LAK": -0.47, "HSE06": -0.49}}, {"line": "In 3d of atom 32", "is": "a metal with a share of the trapped electrons", "neighbours": "O at 2.20, 2.28, 2.29 and 2.38 Å; H at 1.83 Å; nearest metal Ga at 2.63 Å", "from_the_defect_Å": 1.83, "in_the_perfect_film": "O at 2.10, 2.11, 2.12, 2.12 and 2.13 Å; nearest metal Zn at 2.94 Å", "moved_from_there_Å": 0.27, "s_electrons_gained_in_r²SCAN": 0.08, "initial-state_shift_in_r²SCAN_eV": -0.18, "of_which_the_change_from_the_perfect_film_eV": -0.33, "shift_with_the_hole_eV": {"r²SCAN": -0.69, "LAK": -0.75, "HSE06": -0.79}}, {"line": "Ga 2p of atom 42", "is": "a metal with a share of the trapped electrons", "neighbours": "O at 1.90, 1.91 and 1.92 Å; nearest metal In at 2.63 Å", "from_the_defect_Å": 1.53, "in_the_perfect_film": "O at 1.84, 1.85, 1.87 and 1.88 Å; nearest metal Zn at 2.92 Å", "moved_from_there_Å": 0.45, "s_electrons_gained_in_r²SCAN": 0.13, "initial-state_shift_in_r²SCAN_eV": -0.22, "of_which_the_change_from_the_perfect_film_eV": -0.27, "shift_with_the_hole_eV": {"r²SCAN": -0.66, "LAK": -0.72, "HSE06": -0.71}}], "other_atoms_within_4_Å": {"columns": "the atom (and its neighbours), its distance from the defect in Å, its initial-state shift in r²SCAN, and the change in that from the perfect film, in eV", "rows": ["Zn 59 (4 O and 1 H, was 4 O) 1.99 -0.01 -0.09", "O 153 (In2Ga, was In3Ga) 2.49 0.02 -0.18", "O 158 (Ga2Zn, was InGa2Zn) 2.56 -0.26 -0.09", "O 118 (Ga2Zn) 2.68 -0.01 -0.05", "Ga 47 (4 O, was 5 O) 2.70 0.33 -0.06", "O 105 (InZn3) 2.72 0.18 0.06", "Zn 56 (4 O) 2.73 0.18 0.02", "O 91 (In2GaZn) 2.76 0.35 0.01", "O 150 (In3Zn) 2.81 -0.16 -0.38", "O 140 (In3Zn) 2.86 -0.24 -0.20", "Zn 62 (4 O) 2.89 -0.04 0.02", "Zn 64 (4 O) 2.96 0.05 0.25", "O 102 (InZn3) 3.10 0.31 0.14", "O 104 (In3Ga) 3.10 0.47 0.09", "O 81 (GaZn3) 3.12 0.33 -0.06", "In 6 (5 O, was 6 O) 3.13 -0.04 0.03", "O 101 (Ga2Zn) 3.29 -0.32 -0.24", "O 117 (In2Ga) 3.32 -0.15 -0.34", "O 113 (In2Ga) 3.33 -0.79 -0.50", "In 28 (5 O) 3.41 0.28 -0.08", "Zn 61 (5 O) 3.51 -0.56 -0.17", "In 29 (6 O) 3.53 -0.02 0.03", "Zn 60 (4 O) 3.56 0.24 0.22", "O 165 (InZn2) 3.57 -0.54 -0.08", "O 127 (In2Zn2) 3.64 0.39 0.03", "Zn 52 (4 O) 3.82 0.40 0.10", "O 77 (In3Zn) 3.83 0.03 -0.09", "Zn 68 (4 O) 3.88 -0.12 -0.20"]}, "initial-state_shifts_in_r²SCAN_of_the_cell's_95_O": {"mean_change_from_the_perfect_film_of_the_17_within_4_Å_eV": -0.16, "greatest_eV": {"here": 0.99, "at_the_same_sites_in_the_perfect_film": 1.11}, "number_over_+0.8_eV": {"here": 3, "at_the_same_sites_in_the_perfect_film": 3}}, "rough_addition_to_the_shifts_beside_the_defect_if_it_were_alone,_with_no_background_or_free_carriers,_as_a_point_charge_in_the_film's_calculated_static_permittivity_eV": -0.19, "mean_seconds_for_one_hole_on_16_vCPUs,_with_the_last_two_starting_from_r²SCAN's_orbitals": {"the start in PBEsol": 239, "r²SCAN": 413, "LAK": 525, "HSE06": 2690}, "run_times": ["r²SCAN ground state, with core levels and field gradients, in VASP, 2 runs (168 atoms): 711 to 1,009 s each on 16 vCPUs (Intel Xeon).", "single points with a core hole in r²SCAN, then LAK, then HSE06, in VASP, 3 runs (168 atoms): 2,662 to 5,594 s each on 16 vCPUs (AMD EPYC, Intel Xeon).", "LAK ground state, with core levels and field gradients, in VASP (168 atoms): 612 s on 16 vCPUs (AMD EPYC).", "HSE06 ground state, with core levels and field gradients, in VASP (168 atoms): 4,171 s on 16 vCPUs (AMD EPYC)."]}